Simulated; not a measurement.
{"formula": "NaBa2Ag2", "space_group": "P4/mbm", "property": "relaxed structure and formation energy", "method": {"name": "r²SCAN", "program": "dft", "known_error": "On alloys and other crystals with few anions or none in our tests, it missed measured formation enthalpies by 0.05 eV per atom and volumes by 1.5% on average. Its competing phases and elements may have used any of our builds. Put on one zero, their energies agreed within 0.13 meV per atom in nine of ten, but about one magnetic run in fifty ended in another state."}, "notes": ["A learned potential took the relaxation's first steps, and DFT finished it. No distortion of lower symmetry was looked for, except any that an order of spins or orbitals brings, so the crystal may be unstable against one.", "The hull is built from a list of measured and predicted phases of these elements, in the same method. Most of those were relaxed by a learned potential and then loosely by DFT, which in a few left the potential's cell as it was.", "In our tests the cohesive energies of 22 transition metals missed by 0.4 eV per atom on average, and a compound carries its elements' errors in proportion.", "The states at the Fermi level are averaged over about 0.1 eV.", "The formation energy is relative to bcc Na, bcc Ba and fcc Ag.", "Our list of phases has no other structure of this formula, so none was compared."], "structure": {"cell": {"a": 8.917, "c": 4.571}, "sites": [["Na", "2a", 0, 0, 0], ["Ba", "4h", 0.1739, 0.6739, 0.5], ["Ag", "4g", 0.3848, 0.8848, 0]], "relaxed_in": "r²SCAN", "before_relaxation": {"source": "a calculated one from the Open Quantum Materials Database", "space_group": "P4/mbm", "cell": {"a": 8.849, "c": 4.638}, "sites": [["Na", "2a", 0, 0, 0], ["Ba", "4h", 0.1728, 0.6728, 0.5], ["Ag", "4g", 0.382, 0.882, 0]]}}, "values": {"formation_energy_eV_per_atom": -0.213, "energy_above_hull_meV_per_atom": 1, "cohesive_energy_eV_per_atom": 2.39, "band_gap_eV": 0.0, "states_at_fermi_level_per_eV_per_atom": 0.62, "unenhanced_sommerfeld_coefficient_mJ_per_K2_per_mol_of_atoms": 1.47, "density_g_per_cm3": 4.69, "volume_Å3_per_atom": 36.35, "magnetic_order": "none", "dimensions_of_bonding": 3, "is_polar": false, "nearest_neighbours_Å": {"Ag–Ag": 2.91, "Ba–Ag": 3.48, "Na–Ag": 3.58}, "neighbours": {"Na": "4 Ag at 3.58 Å and 8 Ba at 4.01 Å", "Ba": "6 Ag (4 at 3.48 and 2 at 3.51 Å) and 4 Na at 4.01 Å", "Ag": "1 Ag at 2.91 Å, 6 Ba (4 at 3.48 and 2 at 3.51 Å) and 2 Na at 3.58 Å"}, "lowest_mixture_of_other_formulas": [{"formula": "BaAg", "space_group": "Pnma", "share_of_atoms": 0.8, "formation_energy_eV_per_atom": -0.267, "structure_is_from": "the Materials Project"}, {"formula": "Na", "share_of_atoms": 0.2}], "energy_above_that_mixture_meV_per_atom": 1}, "notes_on_the_results": {"notes": ["The relaxed crystal is itself among the listed phases, one from OQMD.", "No lower state came from starting with parallel or opposed spins."]}, "run_times": {"relaxation_and_ground_state": ["The learned potential PET-MAD, first guess at the structure, which DFT may not use (10 atoms): 16 s on 4 vCPUs (AMD EPYC).", "r²SCAN single point, 8 runs (10 atoms): from 10 s (80 k-points, light settings) to 63 s (80 k-points, spin-polarised, light settings) on 4 vCPUs (Intel Xeon), summing to 3.8 min.", "r²SCAN single point, 3 runs (20 atoms, 54 k-points, spin-polarised, light settings): 23 to 52 s each on 16 vCPUs (Intel Xeon), summing to 1.7 min.", "r²SCAN relaxation, 2 runs (10 atoms): 10 s (252 k-points, 4 steps) and 13 s (108 k-points, 5 steps) on 16 vCPUs (Intel Xeon).", "r²SCAN single point with band energies (10 atoms, 160 k-points, bands at 74 k-points): 14 s on 16 vCPUs (Intel Xeon).", "Together these used 53 vCPU-minutes."]}}